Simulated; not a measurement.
{"defect": "a vacancy of O", "place": "5.3 Å into the amorphous SiO₂ from interface 1, the Si face, (0001), of 4H-SiC under SiO₂", "stack": "SiO₂ on the polar faces of 4H-SiC (model 3)", "series": ["the O vacancy in a stack of SiO₂ on the polar faces of 4H-SiC (model 3), by its depth at interface 1, the Si face, (0001), of 4H-SiC under SiO₂"], "model": "The clean cell has 280 atoms and is 11.1 × 11.1 Å in the plane. It repeats 15 Å of 4H-SiC and 12 Å of amorphous SiO₂, with no vacuum. In the plane the 4H-SiC has r²SCAN's lattice constant (a = 3.078 Å). The film is one small, fully bonded network of about 2.2 g/cm³, which stands in for the glass. Interface 1 has 11 Si–O bonds to the film, with one C adatom on a hollow between three Si (the H3 site). Interface 2 has six C–Si and three C–O bonds to the film. The cell is one of 48 networks that were annealed by switching bonds under a model of springs, with eight H atoms on chosen sorts of site. The learned potential PET-MAD relaxed the lowest, and r²SCAN chose among eight for a low energy, a clean gap, a small field in the channel and a usual density. The cell was aged until 47 anneals and pushes with PET-MAD proposed nothing that r²SCAN put 0.01 eV lower. r²SCAN then relaxed its atoms and its period. A real interface has many local structures, and this is only one.", "method": "Plane-wave PAW DFT in our DFT code, with waves that fade out about a cutoff of 510 eV and end at 561, the one k-point (¼, ¼, ¼) and 0.01 eV of Gaussian smearing. The meta-GGA r²SCAN and the screened hybrid HSE06 each relaxed all the atoms, at a fixed lattice. The learned potential PET-MAD, which knows no charge, relaxed 48 starts near this site and proposed 12 forms. Rough neutral single points, and then the relaxed states' orbitals, suggested which charges could be stable with the Fermi level between about -1.6 and 4.7 eV on HSE06's scale below. No charge past ±4 was tried, nor past ±2 in a cell that differs from the clean one only by an O atom or an added H. r²SCAN relaxed the likeliest forms, and some that were built by rule, with the charge +2, +1 or 0. In each charge that it held, it also relaxed any new form among the lowest two that another learned potential found from those forms and 32 or more distortions. That search had two rounds, whose starts and forms are counted together, repeats included. The second had more and other distortions, and handed up to twice as many forms to r²SCAN. In the end, in the model of the images, one Gaussian and its dipole were replaced, unless that gave a lower energy, by three Gaussian charges of either sign, at the defect's centre and 4 Å above and below it, which add up to its own and are fitted to the far atoms' potential. The forms were then ranked again. HSE06 relaxed the lowest of them and further starts, with the charge +2, +1 or 0. Each charge's lowest state was then solved again, in every functional, with a free spin and a search for lower electronic states. A charge counts only if it stays at the defect. Its periodic images are removed by this study's own solution of Komsa and Pasquarello's model, with a Gaussian charge and a fitted dipole between layers of calculated permittivity, lined up at the far atoms. As a check, HSE06 relaxed each state again in a cell of twice the area, without that search. A layer's band edges are calculated apart, in the same functional on a k-mesh, and lined up by the potential at its inner atoms. They are the bulk material's, and lack a thin layer's confinement, though a monolayer's are those of the lone sheet. A crystal's have r²SCAN's shift from spin–orbit coupling, which nothing else has, and a glass's lie in the tails of its bands. No energy has vibrations or temperature.", "known_errors": "Against 10 measured levels of dangling bonds at Si and SiC under SiO₂, HSE06 was 0.58 eV off on average (28% of the gap). That failed our check, as it did no better between like cases than predicting no change. On Si its +1/0 levels were on average 0.31 eV too low (28%), and its 0/−1 levels 0.13 eV too high (12%). On SiC those of a C adatom over a second-layer C, which may not be the measured centre, were 2.01 eV too high (62%). On the hollow site, which was tried afterwards, its +1/0 level was 0.43 eV too low (13%), and its 0/−1 level 0.92 eV too high (28%). Against 46 measured levels of main-group defects in bulk crystals, placed in the middle of such stacks' channels, HSE06 gave a value for 43, and was 0.13 eV off on average (7% of the gap). That missed our marks, but beat predicting no change between like cases. Against 24 measured levels of transition metals placed likewise, HSE06 was 0.18 eV off on average (13% of the gap). That passed our check. Against 9 measured levels in insulators, which are less surely assigned, HSE06 gave a value for 7, and was 0.54 eV off on average (8% of the insulator's calculated gap), mostly too low. That missed our marks, but beat predicting no change between like cases. Against 36 measured valence offsets at insulators, HSE06 was 0.73 eV off on average (36% of their size), mostly too low. That missed our marks, but beat predicting no change between like cases. HSE06's isotropic hyperfine couplings were a median of 22% from 9 measured ones. That missed our marks, but beat predicting no change between like cases. This stack's HSE06 barrier for holes from 4H-SiC into amorphous SiO₂, at its (0001) face, is 0.30 eV (11%) under the median of 4 laboratories' measurements, which span 1.1 eV. This stack's HSE06 barrier for electrons from the valence edge of 4H-SiC into amorphous SiO₂, at its (0001) face, is 1.05 eV (18%) under one laboratory's measurement. A 4×4 k-mesh moved r²SCAN's formation energies of seven defects by up to 0.03 eV (about 1%) in a stack on Si that is 12 Å wide, and a Si vacancy's by 0.18 eV (about 5%) in one of 11 Å. The search for forms had one round unless the method says two, and it can miss a lower one, above all in a glass. After one round, a harder search put some charge over 0.1 eV lower in r²SCAN in 18 of 70 random defects, by 0.55 eV on average (19% of those formation energies) and up to 1.3. After two, a third round did so in 8 of 50 others, by 0.47 eV on average (23% of those formation energies) and up to 1.0. A state with fewer than two unpaired electrons had our DFT code's light search for lower electronic states, and its standard one lowered none of 180 such states. In 139 defects, VASP's r²SCAN levels on the same structures differed by 0.02 eV on average (0.8% of the first layer's HSE06 gap).", "notes": ["The defect may have further levels in its own layer's wider gap, since a charge whose orbital lies in the bands of 4H-SiC can't be kept on it here.", "At a level outside the gap of 4H-SiC, one of the two charges would in time give its carrier to those bands. It stays at the defect here, since this thin cell's gap is wider or its own atoms hold it."], "conventions": "Edges, levels and orbitals count from each functional's own valence edge of 4H-SiC, where that layer comes nearest to the defect. A formation energy has the Fermi level there, and exchanges atoms with O₂ molecules. Atoms keep their numbers in the clean stack. The near atoms' places count from the defect's centre, with z across the layers. Each is at its periodic image nearest that, so a bond may cross the cell's edge. An IAO charge is an atom's charge in our DFT code's intrinsic atomic orbitals. A distortion includes any shift of whole layers against each other, which so small a cell can exaggerate.", "the_site_in_the_clean_stack_in_HSE06": {"atoms": [{"atom": "O232", "bonds_angstrom": ["Si 1.616", "Si 1.627"], "bond_angles_degrees": [153.8], "iao_charge": -0.92}], "distances_between_its_neighbours_angstrom": [3.16]}, "band_edges_eV": {"HSE06": {"4H-SiC": {"valence": 0.0, "conduction": 3.13}, "amorphous SiO₂": {"valence": -2.67, "conduction": 4.8}}, "HISS": {"4H-SiC": {"valence": 0.0, "conduction": 3.67}, "amorphous SiO₂": {"valence": -3.03, "conduction": 5.51}}, "TASK": {"4H-SiC": {"valence": 0.0, "conduction": 2.96}, "amorphous SiO₂": {"valence": -2.48, "conduction": 6.01}}, "r²SCAN": {"4H-SiC": {"valence": 0.0, "conduction": 2.6}, "amorphous SiO₂": {"valence": -2.23, "conduction": 4.13}}, "G₀W₀ from HSE06, in the bulk crystal, on HSE06's scale, with no like correction to the defect's levels": {"known_error": "G₀W₀'s edges aren't shown to be better than the hybrids'. It has no vertex terms or vibrations, its gap of Si is 1.41 eV, or 26% over the 1.12 measured at room temperature, and a start from r²SCAN made seven crystals' gaps 6 to 15% narrower.", "4H-SiC": {"valence": -0.68, "conduction": 3.01}}}, "lowest held charges as the Fermi level rises through the gap of 4H-SiC": {"HSE06": ["+2", "0"], "HISS": ["+2", "0"], "TASK": ["+2", "0"], "r²SCAN": ["+2", "0"]}, "charge_transition_levels": [{"charges": "+2/+1", "eV": {"HSE06": 1.72, "HISS": 2.1, "TASK": 1.07, "r²SCAN": 1.22}, "against 4H-SiC": {"in the gap": ["HSE06", "HISS", "TASK", "r²SCAN"]}, "in_HSE06": {"both_charges_can_be_the_lowest": false, "mass_weighted_distortion_angstrom_root_u": 10.6, "note": "The two charges differ in their bonds, so the distortion and any relaxation energy include that rebonding, which may have a barrier.", "from the edges of 4H-SiC, eV": {"over_valence": 1.72, "under_conduction": 1.42}, "from the edges of amorphous SiO₂, eV": {"over_valence": 4.39, "under_conduction": 3.08}, "eV in a cell of twice the area": 1.69}}, {"charges": "+2/0", "eV": {"HSE06": 0.8, "HISS": 1.19, "TASK": 0.31, "r²SCAN": 0.33}, "against 4H-SiC": {"in the gap": ["HSE06", "HISS", "TASK", "r²SCAN"]}, "in_HSE06": {"both_charges_can_be_the_lowest": true, "mass_weighted_distortion_angstrom_root_u": 18.4, "note": "The two charges differ in their bonds, so the distortion and any relaxation energy include that rebonding, which may have a barrier.", "from the edges of 4H-SiC, eV": {"over_valence": 0.8, "under_conduction": 2.34}, "from the edges of amorphous SiO₂, eV": {"over_valence": 3.47, "under_conduction": 4.0}, "eV in a cell of twice the area": 0.8}}, {"charges": "+1/0", "eV": {"HSE06": -0.13, "HISS": 0.27, "TASK": -0.44, "r²SCAN": -0.57}, "against 4H-SiC": {"under the valence edge": ["HSE06", "TASK", "r²SCAN"], "in the gap": ["HISS"]}, "in_HSE06": {"both_charges_can_be_the_lowest": false, "note": "The two charges differ in their bonds, so the distortion and any relaxation energy include that rebonding, which may have a barrier.", "from the edges of 4H-SiC, eV": {"over_valence": -0.13, "under_conduction": 3.26}, "from the edges of amorphous SiO₂, eV": {"over_valence": 2.55, "under_conduction": 4.93}, "eV in a cell of twice the area": -0.1}}], "U = E(q+1) + E(q−1) − 2E(q), in eV, by q": {"+1": {"HSE06": -1.84, "HISS": -1.82, "TASK": -1.51, "r²SCAN": -1.79}}, "charge_states": [{"charge": "+2", "formation_energy_eV": {"HSE06": 4.31, "HISS": 4.05, "r²SCAN": 5.37}, "in_HSE06": {"net_spin_moment_mu_B": 0, "atoms": [{"atom": "Si192", "bonds_angstrom": {"O230": 1.59, "O240": 1.591, "O234": 1.594, "O245": 1.762}, "bond_angles_degrees": [103.0, 104.6, 109.3, 111.5, 113.3, 114.7], "iao_charge": 1.86, "iao_charge_in_the_clean_stack": 1.85}, {"atom": "Si214", "bonds_angstrom": {"O238": 1.587, "O219": 1.618, "O243": 1.638, "O265": 1.79}, "bond_angles_degrees": [85.3, 105.8, 105.8, 116.2, 119.6, 121.1], "iao_charge": 1.86, "iao_charge_in_the_clean_stack": 1.84}], "distances_across_the_defect_angstrom": {"Si192–Si214": 5.63}, "new_bonds_angstrom": {"Si192–O245": 1.76, "Si214–O265": 1.79}, "largest_move_of_a_host_atom_angstrom": {"within 5 Å": 1.41, "beyond": 0.93}, "included_correction_for_periodic_images_eV": 0.89, "near_atoms_angstrom": {"O243": [-1.06, 0.99, -2.07], "O240": [0.15, -1.37, 2.24], "O234": [1.85, 0.61, 1.77], "Si214": [-2.08, 1.73, -1.02], "O270": [-2.24, -1.45, 1.14], "Si192": [1.66, -0.88, 2.28], "O259": [-2.05, -1.56, -1.61], "O219": [-3.0, 0.55, -0.41], "Si218": [-2.91, -1.12, -0.31], "Si213": [2.0, 2.14, 1.25], "O238": [-1.55, 2.81, 0.01], "O249": [2.32, 2.19, -0.33], "O267": [0.6, 2.89, 1.5], "Si212": [-1.33, -2.08, 2.34], "O229": [1.43, -2.0, -2.41], "O230": [2.57, -1.9, 1.47], "O279": [2.47, 0.4, -2.66], "O265": [-2.64, 2.65, -2.45], "O245": [2.37, -0.85, 3.89]}}, "change of HSE06's formation energy in a cell of twice the area, eV": 0.01}, {"charge": "+1", "formation_energy_eV": {"HSE06": 6.02, "HISS": 6.15, "r²SCAN": 6.59}, "in_HSE06": {"net_spin_moment_mu_B": 1, "atoms": [{"atom": "Si192", "bonds_angstrom": {"O230": 1.613, "O240": 1.619, "O234": 1.639}, "bond_angles_degrees": [107.6, 108.2, 110.9], "iao_charge": 1.4, "iao_charge_in_the_clean_stack": 1.85}, {"atom": "Si214", "bonds_angstrom": {"O238": 1.584, "O219": 1.616, "O243": 1.64, "O265": 1.804}, "bond_angles_degrees": [84.7, 105.3, 106.4, 117.1, 118.9, 120.8], "iao_charge": 1.85, "iao_charge_in_the_clean_stack": 1.84}], "distances_across_the_defect_angstrom": {"Si192–Si214": 4.51}, "new_bonds_angstrom": {"Si214–O265": 1.8}, "largest_move_of_a_host_atom_angstrom": {"within 5 Å": 1.25, "beyond": 0.35}, "hirshfeld_spins": {"Si192": 0.67}, "hyperfine_couplings_MHz": [{"atom": "Si192", "isotope": "Si-29", "isotropic": -1089.2, "principal_values": [-1203.0, -1032.6, -1032.0]}, {"atom": "O230", "isotope": "O-17", "isotropic": -81.1, "principal_values": [-96.6, -73.9, -72.8]}, {"atom": "O240", "isotope": "O-17", "isotropic": -60.4, "principal_values": [-85.9, -48.3, -47.0]}, {"atom": "O234", "isotope": "O-17", "isotropic": -55.6, "principal_values": [-83.0, -42.5, -41.2]}], "localised_orbitals": [{"eV": -0.16, "spin": "up", "filling": 1.0, "share_on_the_near_atoms": 0.96, "largest_shares": {"Si192": 0.61, "O234": 0.1, "O240": 0.1}}, {"eV": 3.13, "spin": "down", "filling": 0.0, "share_on_the_near_atoms": 0.44, "largest_shares": {"Si192": 0.25, "Si176": 0.06, "Si170": 0.05, "Si175": 0.04}}, {"eV": 3.16, "spin": "down", "filling": 0.0, "share_on_the_near_atoms": 0.48, "largest_shares": {"Si192": 0.28, "Si176": 0.05, "Si170": 0.05, "O234": 0.04}}], "included_correction_for_periodic_images_eV": 0.17, "near_atoms_angstrom": {"Si192": [1.05, -0.79, 1.02], "O234": [1.7, 0.57, 1.66], "O240": [-0.05, -1.44, 2.03], "O243": [-1.1, 0.96, -2.06], "Si214": [-2.12, 1.69, -1.01], "O230": [2.24, -1.86, 0.83], "O259": [-2.13, -1.58, -1.59], "Si213": [1.92, 2.1, 1.22], "O270": [-2.5, -1.5, 1.16], "O249": [2.24, 2.19, -0.37], "O219": [-3.09, 0.53, -0.44], "O238": [-1.59, 2.76, 0.03], "Si218": [-3.05, -1.15, -0.33], "O267": [0.56, 2.93, 1.51], "O229": [1.41, -2.0, -2.41], "Si212": [-1.49, -2.1, 2.31], "O279": [2.48, 0.38, -2.66], "O265": [-2.65, 2.64, -2.45]}}, "change of HSE06's formation energy in a cell of twice the area, eV": -0.01, "higher_forms_without_the_electronic_search": {"r²SCAN": [{"eV_higher": 0.26, "net_spin_moment_mu_B": 1, "new_bonds_angstrom": {"Si214–O265": 1.8}}]}}, {"charge": "0", "formation_energy_eV": {"HSE06": 5.9, "HISS": 6.42, "r²SCAN": 6.02}, "in_HSE06": {"net_spin_moment_mu_B": 0, "atoms": [{"atom": "Si192", "bonds_angstrom": {"O240": 1.623, "O234": 1.641, "O230": 1.653, "Si214": 2.567}, "bond_angles_degrees": [101.2, 102.4, 103.2, 104.4, 109.3, 134.9], "iao_charge": 1.39, "iao_charge_in_the_clean_stack": 1.85}, {"atom": "Si214", "bonds_angstrom": {"O243": 1.642, "O238": 1.648, "O219": 1.657, "Si192": 2.567}, "bond_angles_degrees": [106.2, 106.4, 106.7, 107.5, 108.9, 120.5], "iao_charge": 1.4, "iao_charge_in_the_clean_stack": 1.84}], "distances_across_the_defect_angstrom": {"Si192–Si214": 2.57}, "new_bonds_angstrom": {"Si192–Si214": 2.57}, "largest_move_of_a_host_atom_angstrom": {"within 5 Å": 0.36, "beyond": 0.33}, "localised_orbitals": [{"eV": -1.61, "spin": "both", "filling": 1.0, "share_on_the_near_atoms": 0.59, "largest_shares": {"Si192": 0.16, "Si214": 0.15, "O240": 0.06, "O234": 0.06}}], "included_correction_for_periodic_images_eV": 0.0, "near_atoms_angstrom": {"Si192": [0.72, -0.52, 0.88], "Si214": [-1.05, 0.82, -0.4], "O240": [-0.21, -1.35, 1.93], "O234": [1.53, 0.65, 1.7], "O243": [-1.01, 0.9, -2.04], "O219": [-2.52, 0.16, -0.01], "O230": [1.88, -1.62, 0.47], "O238": [-1.02, 2.35, 0.21], "O259": [-1.99, -1.79, -1.48], "O249": [2.2, 2.24, -0.27], "Si213": [1.98, 2.16, 1.35], "Si218": [-2.93, -1.41, -0.2], "O229": [1.39, -2.08, -2.43], "O270": [-2.62, -2.09, 1.26], "Si212": [-1.43, -2.32, 2.33], "O279": [2.46, 0.35, -2.65], "O267": [0.84, 3.22, 1.79]}}, "change of HSE06's formation energy in a cell of twice the area, eV": 0.02}], "to_add_to_HSE06's_formation_energies_eV": {"with O from amorphous SiO₂ that is in equilibrium with the element Si": -4.29}, "agreement_of_the_functionals": {"formation_energies_of_one_sign": "3 of 3"}, "run_times": ["r²SCAN relaxation in our DFT code, 14 runs (279 to 280 atoms): 40 to 533 s each on 16 vCPUs (AMD EPYC, AMD EPYC 9755, Intel Xeon).", "search of the defect's forms with the learned potential PET-MAD, 2 runs (279 atoms): 315 to 421 s each on 16 vCPUs (AMD EPYC).", "r²SCAN single point with a search for lower states in our DFT code, 4 runs (279 to 280 atoms): 90 to 317 s each on 16 vCPUs (AMD EPYC, Intel Xeon).", "r²SCAN rough single points on the proposed forms in our DFT code, 2 runs (279 atoms): 49 to 80 s each on 16 vCPUs (AMD EPYC, Intel Xeon 6975P-C).", "relaxations with a learned potential, and not DFT, 6 runs (279 atoms): 8 to 13 s each on one shared H100.", "HSE06 relaxation in our DFT code, 4 runs (279 to 280 atoms): 263 to 1,088 s each on 16 vCPUs (AMD EPYC, Intel Xeon).", "HSE06 single point with a search for lower states in our DFT code (280 atoms): 31 s on one H200.", "HSE06 single point with a search for lower states in our DFT code, 5 runs (279 atoms): 668 to 3,375 s each on 32 vCPUs (AMD EPYC, Intel Xeon).", "HISS single point with a search for lower states in our DFT code, 3 runs (279 atoms): 528 to 1,124 s each on 32 vCPUs (AMD EPYC, Intel Xeon).", "HISS single point with a search for lower states in our DFT code (280 atoms): 70 s on one H200.", "TASK single point with a search for lower states in our DFT code, 4 runs (279 to 280 atoms): 89 to 357 s each on 16 vCPUs (AMD EPYC, Intel Xeon, Intel Xeon 6975P-C).", "HSE06 relaxation in our DFT code (560 atoms): 70 s on one H200.", "HSE06 relaxation in our DFT code, 3 runs (559 atoms): 34 to 65 s each on one H100."]}